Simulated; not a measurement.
{"formula": "Pb2HgF6", "space_group": "Immm", "property": "electric field gradients and quadrupole couplings", "method": {"name": "r²SCAN", "program": "dft", "known_error": "These runs use's own PAW data, which differ from the ground state's."}, "notes": ["The gradients are for atoms at rest. Vzz is the tensor's principal value of largest size. A coupling is the size of eQVzz/h, for the isotope's tabulated quadrupole moment Q (Stone, IAEA, INDC(NDS)-0833, 2021). A site's number counts its element's sites in the structure's order.", "Spin–orbit coupling is left out, which can move the gradients at and beside Pb and Hg. In our tests it moved some heavy elements' by next to nothing, and Bi's in Bi₂Se₃ by over half.", "We haven't compared a gradient at Pb and Hg with measurement, so the known error doesn't cover it.", "The remaining notes are on the crystal's structure and ground state.", "Without spin–orbit coupling, the gap in r²SCAN of a halide of Tl or Pb is typically about 10% too narrow."], "caution": "Some of these results are doubtful; see the notes after them.", "values": {"sites": {"Pb": {"Vzz_1e21_V_per_m2": -0.83, "asymmetry": 0.05}, "Hg": {"Vzz_1e21_V_per_m2": 5.67, "asymmetry": 0.84, "Vzz_axis": "along a", "isotope": "201Hg", "quadrupole_coupling_size_MHz": 53.0, "highest_NQR_line_MHz": 29.5}, "F1": {"Vzz_1e21_V_per_m2": -1.87, "asymmetry": 0.3}, "F2": {"Vzz_1e21_V_per_m2": 3.8, "asymmetry": 0.17}}}, "structure": {"cell": {"a": 4.129, "b": 5.779, "c": 12.221}, "sites": [["Pb", "4i", 0, 0, 0.3372], ["Hg", "2a", 0, 0, 0], ["F", "4h", 0, 0.2595, 0.5], ["F", "8l", 0, 0.2432, 0.1577]], "relaxed_in": "r²SCAN", "starting_structure": "a calculated one from the Alexandria database"}, "ground_state": {"method": "r²SCAN", "program": "dft", "energy_above_hull_meV_per_atom": 0, "magnetic_order": "none"}, "notes_on_the_results": {"notes": ["Where the asymmetry is near 1, Vzz's sign and axis say little."]}, "run_times": {"this_property": ["r²SCAN single point with electric field gradients (9 atoms, 243 k-points): 16 s on 4 vCPUs (Intel Xeon)."]}}